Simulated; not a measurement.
{"material": "amorphous SiO₂/largely crystalline HfO₂ with an oxide layer of 50% Sc and 50% Y", "family": "dipole layers between amorphous silica and largely crystalline hafnia", "design": {"dopant": "Y", "codopant": "Sc", "share": 50}, "added_cations_1e14_per_cm2": {"Sc": 3.63, "Y": 3.63}, "method": "Learned potentials made this structure. NEP89 quenched the two films, and PET-MAD relaxed them, and then, with every mass set to 25 u, melted the middle of the stack at 5000 K, held it at 3200 K for 4.5 ps, cooled it to 1400 K in 9 ps and then to 100 K, and relaxed it. r²SCAN at 500 eV (PAW, Γ point, dipole correction) then relaxed it for up to 12 steps, towards 0.12 eV/Å. Atoms tagged 0 stayed where the potentials put them, and those tagged 2 moved as one body. The undoped stacks' and crystalline oxides' values were calculated beforehand in the DFT code, with the same PAW files. A threshold shift is the vacuum step of a blank, which is the same stack with a layer of HfO₂, less this stack's.", "check_against_measurements": "This method missed its check: for six elements, differences between mean shifts were 0.32 V off, where 0.25 was allowed and predicting no change gives 0.44. That supports a large change's direction, and not its size. The other quantities are unchecked. Measured with Sc alone, in other stacks: −0.05 V for a whole film of its oxide, with fixed charge taken out (Adachi et al., ECS Transactions 11(4), 157, 2007). Measured with Y alone, in other stacks: −0.14 V for 0.1 nm of its oxide, and −0.22 V for 0.7 nm (Zheng et al., IEEE Transactions on Electron Devices, 2022).", "limits": "There is no silicon channel, gate metal or fixed charge, and the layer was put at the interface by hand. The potentials have no explicit long-range electrostatics. PET-MAD's energies favour large dipoles more than r²SCAN's do, so it probably exaggerates differences between layers. The slab's free faces can set its gap. The melt's height is fixed by an assumed volume for each oxide, which the added thickness mostly repeats.", "note": "This is one small glass. Its step scatters from glass to glass by 0.6 to 1.2 V, depending on the layer, so only the mean of many is a prediction. A state's shares are as the DFT code divides it among the atoms, and another division would give other shares.", "zero_of_the_shifts": "The blank only adds HfO₂ to HfO₂, which should shift nothing, yet its vacuum step lies 0.26 ± 0.05 V from that of the stack with no layer, for an unknown cause. So the zero of these shifts is unsure by about that much, and those from the blank were mostly more negative than the measured ones.", "threshold_shift_of_all_cells_V": {"mean": -0.287, "standard_error": 0.081, "cells": 128, "mean_from_the_stack_with_no_layer": -0.023}, "r2SCAN": {"vacuum_step_hafnia_less_silica_eV": 0.072, "slab_gap_eV": 3.632, "highest_filled_state_shares": {"Si": 0.0, "O": 0.95, "Hf": 0.05, "Y": 0.0, "Sc": 0.0}, "lowest_empty_state_shares": {"Si": 0.03, "O": 0.26, "Hf": 0.0, "Y": 0.24, "Sc": 0.46}, "threshold_shift_V": -1.856, "largest_force_left_eV_per_angstrom": 0.04, "dopants": {"Sc": {"effective_coordination_number": 4.96, "oxygen_bond_angstrom": 2.071, "share_of_its_oxygens_on_Si": 0.48, "share_of_its_oxygens_on_Hf": 0.67}, "Y": {"effective_coordination_number": 5.28, "oxygen_bond_angstrom": 2.29, "share_of_its_oxygens_on_Si": 0.72, "share_of_its_oxygens_on_Hf": 0.28}}, "Si_O_Si_bridges": 38, "oxygens_on_one_Si": 20, "O_O_bonds": 0}, "structure_from_the_learned_potentials": {"cell_angstrom": [10.5, 10.5, 29.0], "elements": "Si Si Si O O Si O Si O O O O O Si O Si O Si O O O Si O O Si O O O O O Si Si Si O Si Si O Si O O O O Si O Si O O O O O Si Si O O O Si Si O O O Si O O Si O O O O O O O O O O Hf O Hf Hf Hf O O Hf O O O O O O Hf Hf O Hf Hf O O Hf Hf O O Hf Hf Hf O O O Hf O Hf O Hf Hf O O O O O Hf O O Hf O O O O O O O O O O Hf O O O O O Hf O O Hf O O O Hf Y O O O Sc Sc O Sc O Y Y O O O Y O Sc O O O", "tags": "01111111100001010101110111110010001100111110011111000000000100001001011121112222112112211221212212122121211122121112112211112121121122212122222111111111111111111111", "positions_angstrom": [[6.223, 4.49, 6.554], [5.862, 4.352, 9.548], [8.475, 4.176, 10.987], [4.231, 6.15, 16.544], [4.366, 3.314, 16.128], [9.29, 7.134, 11.478], [1.157, 4.518, 9.614], [0.428, 8.034, 13.882], [9.576, 7.665, 12.996], [4.187, 0.811, 5.904], [7.568, 8.087, 6.006], [6.368, 3.982, 8.082], [7.666, 4.291, 5.806], [10.404, 4.56, 15.479], [9.73, 7.758, 7.487], [5.592, 3.468, 15.033], [4.166, 2.169, 8.098], [7.513, 1.107, 15.008], [9.373, 4.705, 7.741], [8.309, 3.231, 12.275], [3.291, 5.248, 11.386], [2.324, 9.017, 12.786], [4.89, 8.663, 6.359], [6.117, 5.022, 15.145], [5.789, 6.351, 16.048], [4.61, 5.365, 9.188], [4.349, 10.454, 16.272], [6.442, 9.492, 10.478], [3.679, 10.112, 8.197], [10.27, 10.38, 7.214], [7.315, 10.493, 9.486], [9.988, 9.17, 8.228], [6.169, 7.696, 6.814], [6.127, 0.39, 8.379], [6.481, 7.935, 10.079], [3.934, 6.301, 10.332], [9.416, 6.224, 5.457], [9.2, 7.764, 5.952], [9.348, 3.397, 9.881], [0.211, 7.466, 10.694], [0.458, 2.943, 15.291], [2.178, 9.296, 11.194], [1.548, 8.276, 10.112], [8.571, 9.499, 8.905], [10.389, 3.931, 8.753], [5.2, 7.226, 10.797], [7.629, 1.226, 10.421], [7.16, 4.892, 10.366], [7.915, 7.481, 10.761], [6.566, 0.313, 13.956], [9.216, 4.729, 6.111], [3.746, 9.859, 6.577], [6.428, 7.874, 8.438], [5.076, 3.48, 5.949], [2.205, 9.547, 6.037], [0.645, 10.102, 5.881], [0.906, 2.618, 6.212], [0.977, 9.071, 8.848], [0.717, 1.18, 5.409], [5.212, 3.295, 10.553], [3.995, 2.358, 6.478], [5.842, 6.102, 6.516], [2.51, 2.918, 6.086], [4.596, 0.791, 8.86], [4.218, 1.052, 10.411], [0.59, 2.769, 7.832], [10.373, 3.712, 5.535], [2.703, 7.205, 9.762], [10.183, 8.895, 5.186], [6.251, 8.827, 18.022], [5.202, 2.943, 13.555], [5.896, 7.728, 15.236], [9.72, 4.59, 21.992], [6.189, 3.787, 18.166], [8.082, 4.75, 18.102], [2.552, 5.853, 18.273], [0.972, 0.455, 22.285], [6.22, 8.363, 23.382], [2.716, 3.116, 23.384], [6.22, 9.837, 21.993], [4.365, 3.229, 19.774], [9.727, 2.097, 19.753], [6.22, 1.864, 21.799], [0.971, 0.662, 20.109], [2.382, 8.434, 17.772], [4.468, 1.82, 23.757], [0.97, 1.825, 23.757], [9.666, 8.779, 18.133], [6.24, 2.287, 19.683], [9.72, 3.118, 23.384], [2.722, 9.84, 21.998], [0.894, 9.823, 18.423], [6.217, 3.115, 23.384], [2.777, 0.62, 18.254], [0.97, 7.073, 23.758], [9.723, 8.368, 23.386], [4.635, 10.064, 18.386], [2.72, 1.867, 21.799], [7.99, 0.75, 20.164], [4.47, 0.453, 22.284], [4.468, 5.701, 22.278], [7.941, 9.938, 18.501], [6.223, 7.113, 21.795], [4.594, 5.927, 19.832], [7.966, 1.82, 23.755], [9.861, 1.581, 16.428], [4.382, 8.498, 19.7], [2.692, 2.023, 19.742], [7.971, 7.07, 23.751], [0.969, 5.706, 22.281], [6.242, 7.311, 19.519], [0.966, 4.267, 23.811], [7.871, 8.513, 19.942], [2.556, 3.253, 17.981], [4.456, 0.726, 20.16], [4.469, 4.261, 23.805], [0.903, 4.662, 18.576], [1.048, 5.92, 20.215], [9.726, 1.869, 21.801], [2.721, 8.365, 23.384], [6.222, 0.859, 18.308], [8.086, 3.289, 19.672], [8.92, 4.642, 16.089], [9.95, 3.156, 17.884], [7.968, 4.262, 23.807], [7.747, 5.928, 19.932], [9.722, 9.84, 21.997], [1.075, 5.18, 16.41], [6.653, 6.257, 17.49], [6.219, 4.587, 21.992], [2.68, 7.337, 19.69], [9.681, 0.711, 18.293], [4.472, 7.068, 23.751], [2.719, 7.117, 21.797], [9.731, 7.119, 21.798], [9.774, 5.837, 18.385], [7.969, 5.702, 22.28], [0.631, 7.604, 15.373], [2.717, 4.589, 21.996], [7.97, 0.451, 22.284], [4.472, 9.51, 23.809], [7.969, 9.512, 23.81], [0.972, 9.515, 23.814], [4.28, 4.504, 18.131], [2.958, 3.1, 10.446], [0.955, 9.568, 13.534], [1.786, 7.392, 13.004], [9.005, 1.519, 14.409], [9.66, 7.386, 19.713], [2.231, 6.883, 16.495], [1.025, 8.486, 19.935], [5.195, 9.482, 14.777], [8.086, 0.336, 16.337], [2.854, 1.656, 16.315], [6.127, 1.766, 11.944], [0.005, 4.852, 13.849], [9.395, 5.497, 11.454], [0.958, 3.219, 20.019], [1.174, 5.313, 11.945], [6.824, 2.481, 15.519], [10.153, 2.84, 13.274], [0.936, 0.468, 16.427], [3.705, 9.387, 13.444], [1.303, 3.116, 12.049]]}, "structure_after_r2SCAN": {"cell_angstrom": [10.5, 10.5, 29.0], "elements": "Si Si Si O O Si O Si O O O O O Si O Si O Si O O O Si O O Si O O O O O Si Si Si O Si Si O Si O O O O Si O Si O O O O O Si Si O O O Si Si O O O Si O O Si O O O O O O O O O O Hf O Hf Hf Hf O O Hf O O O O O O Hf Hf O Hf Hf O O Hf Hf O O Hf Hf Hf O O O Hf O Hf O Hf Hf O O O O O Hf O O Hf O O O O O O O O O O Hf O O O O O Hf O O Hf O O O Hf Y O O O Sc Sc O Sc O Y Y O O O Y O Sc O O O", "tags": "01111111100001010101110111110010001100111110011111000000000100001001011121112222112112211221212212122121211122121112112211112121121122212122222111111111111111111111", "positions_angstrom": [[6.223, 4.49, 6.554], [5.841, 4.334, 9.542], [8.426, 4.161, 10.962], [4.198, 5.844, 16.257], [4.32, 2.989, 15.914], [9.243, 7.108, 11.442], [1.148, 4.526, 9.594], [0.401, 7.929, 13.838], [9.54, 7.623, 12.958], [4.187, 0.811, 5.904], [7.568, 8.087, 6.006], [6.368, 3.982, 8.082], [7.666, 4.291, 5.806], [10.326, 4.264, 15.259], [9.73, 7.758, 7.487], [5.51, 3.16, 14.802], [4.166, 2.169, 8.098], [7.49, 0.809, 14.711], [9.373, 4.705, 7.741], [8.255, 3.186, 12.213], [3.277, 5.199, 11.366], [2.309, 8.876, 12.728], [4.89, 8.663, 6.359], [6.057, 4.696, 14.862], [5.757, 6.018, 15.781], [4.594, 5.348, 9.175], [4.334, 10.119, 16.024], [6.415, 9.503, 10.46], [3.679, 10.112, 8.197], [10.27, 10.38, 7.214], [7.326, 10.477, 9.462], [9.988, 9.17, 8.228], [6.169, 7.696, 6.814], [6.127, 0.39, 8.379], [6.438, 7.937, 10.08], [3.899, 6.265, 10.32], [9.416, 6.224, 5.457], [9.2, 7.764, 5.952], [9.34, 3.393, 9.869], [0.145, 7.448, 10.634], [0.368, 2.657, 15.018], [2.137, 9.234, 11.161], [1.505, 8.217, 10.088], [8.571, 9.499, 8.905], [10.389, 3.931, 8.753], [5.141, 7.232, 10.771], [7.683, 1.202, 10.378], [7.126, 4.904, 10.345], [7.859, 7.486, 10.765], [6.529, 0.038, 13.656], [9.216, 4.729, 6.111], [3.746, 9.859, 6.577], [6.428, 7.874, 8.438], [5.076, 3.48, 5.949], [2.205, 9.547, 6.037], [0.645, 10.102, 5.881], [0.906, 2.618, 6.212], [0.977, 9.071, 8.848], [0.717, 1.18, 5.409], [5.225, 3.233, 10.502], [3.995, 2.358, 6.478], [5.842, 6.102, 6.516], [2.51, 2.918, 6.086], [4.596, 0.791, 8.86], [4.205, 1.0, 10.405], [0.59, 2.769, 7.832], [10.373, 3.712, 5.535], [2.651, 7.138, 9.733], [10.183, 8.895, 5.186], [6.184, 8.446, 17.732], [4.996, 2.662, 13.352], [5.928, 7.379, 14.953], [9.656, 4.176, 21.697], [6.133, 3.406, 17.9], [8.011, 4.375, 17.851], [2.512, 5.495, 17.999], [0.907, 0.042, 21.99], [6.156, 7.95, 23.087], [2.652, 2.703, 23.089], [6.156, 9.424, 21.697], [4.304, 2.833, 19.491], [9.672, 1.7, 19.465], [6.156, 1.451, 21.504], [0.902, 0.268, 19.798], [2.417, 8.107, 17.52], [4.404, 1.407, 23.462], [0.906, 1.412, 23.462], [9.612, 8.402, 17.846], [6.188, 1.888, 19.401], [9.656, 2.705, 23.089], [2.657, 9.426, 21.703], [0.839, 9.447, 18.128], [6.153, 2.702, 23.088], [2.725, 0.254, 17.971], [0.906, 6.66, 23.462], [9.659, 7.954, 23.091], [4.562, 9.669, 18.131], [2.656, 1.454, 21.504], [7.932, 0.354, 19.867], [4.406, 0.04, 21.988], [4.404, 5.288, 21.982], [7.878, 9.548, 18.216], [6.159, 6.7, 21.5], [4.537, 5.534, 19.558], [7.902, 1.407, 23.46], [9.811, 1.24, 16.151], [4.347, 8.105, 19.455], [2.623, 1.645, 19.459], [7.907, 6.657, 23.456], [0.905, 5.293, 21.986], [6.184, 6.93, 19.249], [0.902, 3.854, 23.515], [7.815, 8.124, 19.647], [2.494, 2.891, 17.707], [4.395, 0.331, 19.87], [4.404, 3.848, 23.51], [0.855, 4.287, 18.305], [1.003, 5.541, 19.923], [9.662, 1.456, 21.505], [2.657, 7.952, 23.089], [6.16, 0.478, 18.016], [8.037, 2.888, 19.376], [8.839, 4.305, 15.845], [9.921, 2.778, 17.597], [7.904, 3.849, 23.511], [7.68, 5.532, 19.656], [9.658, 9.426, 21.702], [1.014, 4.874, 16.155], [6.604, 5.888, 17.22], [6.155, 4.174, 21.697], [2.636, 6.962, 19.427], [9.606, 0.332, 17.98], [4.407, 6.655, 23.456], [2.655, 6.703, 21.502], [9.667, 6.706, 21.503], [9.714, 5.443, 18.131], [7.905, 5.288, 21.984], [0.607, 7.416, 15.291], [2.653, 4.176, 21.7], [7.906, 0.038, 21.989], [4.408, 9.097, 23.514], [7.905, 9.098, 23.514], [0.908, 9.102, 23.519], [4.23, 4.127, 17.889], [2.971, 3.044, 10.462], [0.972, 9.452, 13.507], [1.735, 7.271, 12.921], [8.968, 1.212, 14.102], [9.613, 7.003, 19.426], [2.238, 6.546, 16.264], [0.972, 8.104, 19.624], [5.257, 9.166, 14.591], [8.024, -0.008, 16.015], [2.834, 1.289, 16.049], [6.054, 1.55, 11.838], [-0.061, 4.632, 13.656], [9.35, 5.48, 11.393], [0.894, 2.832, 19.746], [1.122, 5.202, 11.869], [6.776, 2.178, 15.189], [10.096, 2.616, 13.051], [0.898, 0.158, 16.149], [3.728, 9.177, 13.312], [1.312, 2.98, 11.914]]}, "run_times": ["melt and quench of 2 cells with the learned potential PET-MAD, 64 runs (164 atoms): 2,066 to 5,312 s each on 4 vCPUs (AMD EPYC, Intel Xeon).", "r²SCAN relaxation, 128 runs (164 atoms): 88 to 698 s each on 16 vCPUs (AMD EPYC, Intel Xeon).", "HSE06 single point, 4 runs (164 atoms): 453 to 908 s each on 16 vCPUs (AMD EPYC, Intel Xeon)."]}